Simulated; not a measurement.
{"formula": "V6C2N", "space_group": "P-3m1", "property": "orbital make-up of the electronic states", "method": {"name": "r²SCAN, with Löwdin's projections of the states", "program": "our DFT code", "known_error": "In our tests on 61 crystals, our DFT code and VASP agreed within 0.05 eV on a centre and 1 point on a share nine times in ten, but another choice of orbitals often changes a share by 10 to 60% of itself, and typically moves a centre by 0.1 eV, or by 0.3 for an early metal's d and 0.7 for a metal's p."}, "notes": ["Our DFT code projects the states on free atoms' orbitals, made orthogonal by Löwdin's method, and our own script averages over energy, so counts and shares are approximate.", "A shell's centre is the mean energy of the middle 80% of its filled states, over all its element's atoms, and its marks are the means around their 10% and 90% points. Its count includes its share of the bonds, so a formally empty shell has one too.", "What a shell has below the lowest energy that is counted, as in the 2s bands of N, O and F, is left out, so its count can be short.", "Energies are from the Fermi level, and states are counted down to −12 eV. A shell may have gaps between its marks, so its centre is a mean and needn't be a level. Weight in a distant band can pull a mark far out, and the centre too.", "Densities of states are of both spins, and are converged to about 5%, except beside narrow peaks and in dips. Those at the Fermi level are averaged over about 0.1 eV, so beside a steep edge they take in its tail.", "The rest of the states lies in shells that aren't named, such as most elements' outer s, or in no orbital, as between the atoms. Most metals' empty p shells aren't projected on, so their neighbours' counts and shares take in part of that weight."], "structure": {"cell": {"a": 8.599, "c": 4.475}, "sites": [["V", "6i", 0.1116, 0.8884, 0.2533], ["V", "6i", 0.221, 0.779, 0.7425], ["V", "6i", 0.4466, 0.5534, 0.2569], ["C", "6g", 0.3338, 0, 0], ["N", "1a", 0, 0, 0], ["N", "2d", "1/3", "2/3", 0.5023]], "relaxed_in": "r²SCAN", "starting_structure": "a calculated one from the Alexandria database"}, "values": {"filled_shells": {"V 3d": {"electrons_per_atom": 3.8, "centre_eV": -2.33, "lower_mark_eV": -5.7, "upper_mark_eV": -0.6}, "C 2p": {"electrons_per_atom": 3.3, "centre_eV": -4.62, "lower_mark_eV": -6.2, "upper_mark_eV": -3.0}, "N 2p": {"electrons_per_atom": 4.1, "centre_eV": -6.16, "lower_mark_eV": -6.9, "upper_mark_eV": -4.2}}, "states_at_the_fermi_level_per_eV_per_atom": 0.44, "mean_states_per_eV_per_atom_in_ranges_from_the_fermi_level": {"−1.5 to 0 eV": 0.66, "−0.3 to 0 eV": 0.44, "0 to 0.3 eV": 0.58, "0 to 1.5 eV": 0.82}, "shares_at_the_fermi_level_percent": {"V 3d": 93, "C 2p": 1, "N 2p": 1, "the rest": 5}, "states_at_the_fermi_level_per_eV_per_atom_of_its_element": {"V 3d": 0.61, "C 2p": 0.025, "N 2p": 0.026}}, "ground_state": {"method": "r²SCAN", "program": "our DFT code", "energy_above_hull_meV_per_atom": 5, "magnetic_order": "none"}, "notes_on_the_results": {"notes": ["Within 1.5 eV of the Fermi level the density of states, per eV and atom and averaged over about 0.1 eV, is highest (1.27) at the upper end of that range. Within 1.5 eV of the Fermi level it is lowest (0.40) at −0.40 eV."]}, "run_times": {"this_property": ["Our DFT code, r²SCAN single point with density of states (27 atoms, 200 k-points, 1,215-point k-mesh for the density of states): 60 s on 16 vCPUs (Intel Xeon)."]}}